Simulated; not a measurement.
{"formula": "Tl2NpI4Br2", "space_group": "C2/m", "property": "magnetic ground state among collinear orders", "method": {"name": "r²SCAN+rVV10", "program": "dft", "known_error": "On compounds of Ce, Yb and the actinides in our tests, it told rightly whether a magnet has a net moment or is an antiferromagnet in 29 of 41, and gave moments to 30 of 43 that have no magnetic order."}, "notes": ["The moments are spins alone, and a site's is that within a sphere whose radius is about 0.4 of its atom's shortest bond.", "The values with spin–orbit coupling rest on a further run, with no atom moved and the spins started along c. All the others leave it out. A small change in an actinide's spin doesn't show that the coupling matters little.", "A partly filled 5f shell has several states in r²SCAN, and a calculation can end in one that is up to 0.1 eV per atom above the lowest, with another gap and another ranking of the magnetic orders.", "The moments on neptunium are the spins alone, without the orbital moment, which opposes the spin and is usually as large or larger. The real moments on neptunium, and their order, may be quite different, or they may vanish.", "r²SCAN puts the filled 5f levels of neptunium too high and the empty ones too low, so the real gap may be much wider than r²SCAN's, as it was by 1.5 to 2 eV in our tests of three dioxides."], "caution": "Some of these results are doubtful; see the notes after them.", "structure": {"cell": {"a": 13.29, "b": 8.123, "c": 8.151, "beta": 127.02}, "sites": [["Tl", "4i", 0.241, 0, 0.7387], ["Np", "2a", 0, 0, 0], ["I", "8j", 0.0487, 0.2565, 0.3036], ["Br", "4i", 0.2494, 0, 0.162]], "relaxed_in": "r²SCAN+rVV10", "starting_structure": "a calculated one from the Alexandria database"}, "values": {"magnetic_order": "antiferromagnetic", "kind_of_order_is_decided_in_this_method": true, "net_moment_μB_per_formula_unit": 0.0, "site_moments_μB": {"Np": [3.01, -3.01], "I": [0.03, -0.03], "Br": [0.03, -0.03]}, "with_spin_orbit": {"sizes_of_spin_moments_μB": {"Np": 2.86}}, "without_it_on_the_same_k_points": {"sizes_of_spin_moments_μB": {"Np": 3.01}}, "list_of_orders": [{"order": "the ground state's order (spins opposed in half of the Np–Np pairs at 7.79 Å and half at 7.87 Å)", "energy_meV_per_magnetic_atom": -0.8}, {"order": "spins opposed in all of the Np–Np pairs at 7.79 Å and none at 7.87 Å", "energy_meV_per_magnetic_atom": -0.1}, {"order": "spins opposed in none of the Np–Np pairs at 7.79 Å and all at 7.87 Å", "energy_meV_per_magnetic_atom": -0.1}, {"order": "parallel spins", "energy_meV_per_magnetic_atom": 0}]}, "ground_state": {"method": "r²SCAN+rVV10", "program": "dft", "energy_above_hull_meV_per_atom": 31}, "notes_on_the_results": {"notes": ["By their coarse meshes of k-points, the list's energies can be several meV off.", "Spins are opposed in half of the Np–Np pairs at 7.79 Å and in half at 7.87 Å. The spins form alternating (1 1 −1) layers, 5.8 Å apart. With its spins parallel, the net moment is 3.00 μB per formula unit, which counts the spin outside the spheres too. The spins lie 7.8 Å or more apart and hardly couple, so they would be paramagnetic at all but the lowest temperatures.", "This is the lowest state found from nine collinear starts. The list's distances and energies, per Np, are from rougher runs with fewer k-points, on the structure relaxed from parallel spins. With the full k-points, and relaxed only where that promised a gain, this state lies 0.8 meV per Np below parallel spins. Relaxing this order promised next to no gain, so its structure is the one to which the parallel start relaxed. The list leaves out further states, from +0.2 up."]}}